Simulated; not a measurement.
{"formula": "SrYCuTeS2", "space_group": "Cmcm", "property": "band gap under pressure", "method": {"name": "r²SCAN+rVV10, from cells of slightly less and more volume with the shape and atoms relaxed, at 0 K", "program": "dft", "known_error": "In our tests of r²SCAN on nine mostly stiff crystals without moments, the gap's dE/d ln V was on average 1.0 eV from the measured one and its dE/dP 7 meV per GPa, though a soft crystal's error per GPa can be many times that."}, "notes": ["The slopes leave out spin–orbit coupling, which can change them.", "The remaining notes are on the crystal's structure and ground state.", "r²SCAN+rVV10 puts Cu's and Ag's filled d levels too high, so such a compound's gap is typically 0.6 to 1.1 eV too narrow, and can close."], "caution": "Some of these results are doubtful; see the notes after them.", "structure": {"cell": {"a": 4.014, "b": 13.889, "c": 10.936}, "sites": [["Sr", "4c", 0, 0.2136, 0.25], ["Y", "4a", 0, 0, 0], ["Cu", "4c", 0, 0.5209, 0.25], ["Te", "4c", 0, 0.9007, 0.25], ["S", "8f", 0, 0.3796, 0.5799]], "relaxed_in": "r²SCAN+rVV10", "starting_structure": "a calculated one from the Open Quantum Materials Database"}, "values": {"gap_slope_with_pressure_meV_per_GPa": 15.1, "gap_slope_with_log_volume_eV": -0.67, "least_direct_gap_slope_with_log_volume_eV": -0.7, "hydrostatic_bulk_modulus_GPa": 44.3}, "ground_state": {"method": "r²SCAN+rVV10", "program": "dft", "energy_above_hull_meV_per_atom": 67, "band_gap_eV": 0.99, "band_gap_with_spin_orbit_eV": 0.95, "magnetic_order": "none"}, "notes_on_the_results": {"notes": ["With 2% less and more volume (steps of 0.02 in ln V), and the shape and atoms relaxed, the pressure changes by +0.93 and −0.84 GPa, which is a bulk modulus of 44.3 GPa. Each 1% of volume changes a by 0.19%, b by 0.46% and c by 0.35%.", "The r²SCAN+rVV10 gap changes by +12 meV when squeezed and by −15 meV when stretched, so dE/d ln V is −0.67 eV and dE/dP is 15.1 meV per GPa.", "The least direct gap changes by +13 meV when squeezed and by −15 meV when stretched, so its dE/d ln V is −0.70 eV and its dE/dP is 15.8 meV per GPa.", "In this method a strain lowers the structure's energy, so it is mechanically unstable, and these results are for it with its symmetry kept.", "A slope of under 1 eV in the volume is within the method's error, so even its sign is unsure."]}, "run_times": {"this_property": ["r²SCAN+rVV10 relaxation in a fixed cell, 6 runs (12 atoms, 144 k-points): from 10 s (1 step) to 22 s (6 steps) on 16 vCPUs (AMD EPYC), summing to 1.7 min.", "r²SCAN+rVV10 single point with band energies (12 atoms, 48 k-points, bands at 31 k-points): 19 s on 4 vCPUs (AMD EPYC).", "r²SCAN+rVV10 single point with band energies, 2 runs (12 atoms, 96 k-points, bands at 31 k-points): 8 to 11 s each on 16 vCPUs (AMD EPYC).", "Together these used 34 vCPU-minutes."]}}